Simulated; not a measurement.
{"material": "amorphous Ge₃₂Si₂₉Te₃₉", "family": "selector and phase-change alloys", "design": {"base": "Si", "second": "Ge", "second_percent": 32, "third": "Te", "third_percent": 39, "fourth": null, "fourth_percent": 0}, "nominal_atomic_percent": {"Ge": 32.0, "Si": 29.0, "Te": 39.0}, "method": "One cell of this glass, which learned potentials quenched from the melt and DFT then relaxed. One cell's values scatter about the glass's. The melts were cooled under a load, which was chosen to bring six trial glasses near their measured densities. So fast a quench leaves more disorder than a real glass has, and the composition may really crystallise or unmix. VASP then calculated the cells in r²SCAN+rVV10 at one k-point, without spin. A cell counts as relaxed if no force is over 0.15 eV/Å. A learned potential proposes how the ions follow a strain or a field, and directions in which it slides are pinned. That can leave one cell's modulus a fifth too high. The moduli are Voigt's averages, an upper bound. Neighbours are counted within 0.4 Å of the sum of their covalent radii but not across four-membered rings, and their means are over the atoms. The mean bond length averages each kind of bond's median. The formation energy is from the elements' crystals and molecules, whose runs had their own cutoff and k-meshes, with no correction. The electrons' responses are plain r²SCAN's. The spectrum is of independent electrons on a finer mesh, with the empty bands raised by HSE06's shift. Tauc's line is fitted where α is 100,000 to 400,000 per cm. The index is at 1550 nm, from that spectrum alone. The index leaves out the defects' absorption, below the Tauc gap or under 0.25 eV in r²SCAN. A nearly gapless cell's index can be a fifth from the others'.", "check_against_measurements": {"summary": "Against measurements on chalcogenide films and glasses, this method's mean error, and its root-mean-square error in a change, were: density 3% low and 4% (32 cases, and 1 with no value); Young's modulus 14% low and 20% (32 cases); index 7% high and 11% (18 cases); dielectric constant κ 4% high and 24% (8 cases, and 2 with no value); Tauc gap 22% low and 29% (27 cases). Over amorphous materials of all sorts, they were 1% high and 2% for 50 bond lengths, and 1% high and 13% for 53 coordination numbers. Between like materials the Tauc gap did no better than predicting no change. There were too few cases to judge dielectric constant κ. No formation energy or thermal conductivity was compared.", "properties": {"density": {"bar": "met", "least_change_taken_as_resolved": "10%"}, "Young's modulus": {"bar": "missed, with an error in a change of 20%, against a bar of 13% and 44% for predicting no change", "least_change_taken_as_resolved": "22%"}, "refractive index": {"bar": "missed, with an error in a change of 11%, against a bar of 3.5% and 22% for predicting no change", "least_change_taken_as_resolved": "13%"}, "mean bond length": {"bar": "missed, with an error in a change of 2.7% among films, against a bar of 2% and 22% for predicting no change", "least_change_taken_as_resolved": "4%"}, "mean coordination number": {"bar": "missed, with an error in a change of 13% (15% among films), against a bar of 10% and 69% for predicting no change", "least_change_taken_as_resolved": "17%"}}, "failed": {"Tauc gap, between like materials": "an error in a change of 29%, against a bar of 9% and 24% for predicting no change"}}, "atoms_in_the_cell": {"Ge": 32, "Si": 29, "Te": 39}, "density_g_per_cm3": 4.793, "youngs_modulus_gpa": 44.137, "mean_coordination": 3.18, "mean_bond_length_angstrom": 2.539, "formation_energy_ev_per_atom": 0.091, "bulk_modulus_gpa": 28.285, "shear_modulus_gpa": 17.798, "failures": [], "structure_from_the_learned_potential": {"cubic_cell_side_angstrom": 14.099, "positions_angstrom": {"Ge": [[13.828, 11.862, 0.083], [12.022, 11.943, 7.988], [3.58, 11.856, 0.934], [4.372, 3.281, 12.675], [6.649, 3.711, 1.353], [2.856, 13.989, 11.274], [11.758, 0.429, 1.534], [6.015, 0.601, 3.388], [1.743, 8.273, 0.848], [7.143, 1.763, 9.842], [4.154, 0.92, 13.23], [3.919, 3.589, 10.317], [0.196, 3.124, 8.28], [9.424, 6.179, 12.689], [7.95, 2.669, 11.984], [7.804, 5.62, 2.262], [11.485, 1.785, 8.84], [1.837, 8.421, 5.551], [11.626, 6.247, 8.767], [3.208, 4.724, 0.128], [8.355, 0.813, 13.523], [1.808, 10.507, 14.003], [10.751, 3.639, 3.859], [2.961, 2.525, 5.137], [8.72, 0.23, 6.667], [12.829, 6.726, 2.639], [2.377, 7.376, 8.682], [10.88, 0.59, 13.234], [7.101, 9.402, 3.362], [12.949, 2.785, 5.023], [5.711, 3.397, 8.478], [6.248, 13.753, 12.912]], "Si": [[5.872, 7.794, 13.824], [5.251, 10.656, 4.331], [6.55, 7.601, 1.971], [7.036, 6.28, 12.457], [13.902, 6.964, 0.326], [8.22, 12.125, 5.775], [6.919, 1.477, 5.49], [3.307, 10.91, 3.102], [3.504, 0.811, 3.272], [13.787, 9.636, 11.196], [11.472, 13.084, 11.442], [6.498, 4.108, 13.114], [2.982, 0.098, 1.028], [9.823, 4.051, 11.516], [9.224, 8.826, 4.256], [10.762, 7.96, 11.869], [1.97, 8.964, 3.174], [1.219, 10.309, 7.054], [7.545, 1.499, 1.651], [6.675, 12.469, 3.976], [9.701, 6.062, 0.973], [8.784, 5.032, 4.328], [0.748, 6.26, 5.803], [5.797, 11.702, 0.008], [3.757, 7.04, 0.496], [12.427, 11.188, 12.329], [4.952, 10.156, 6.625], [9.17, 0.663, 9.027], [13.071, 7.599, 12.179]], "Te": [[4.813, 1.248, 6.972], [10.146, 8.343, 9.467], [11.321, 0.65, 6.235], [12.322, 6.344, 6.208], [2.682, 12.836, 4.567], [9.629, 1.206, 3.122], [3.722, 6.288, 10.774], [6.142, 9.889, 12.42], [1.63, 2.378, 10.55], [9.256, 12.56, 10.353], [2.21, 4.96, 7.417], [13.594, 9.194, 3.733], [13.234, 13.725, 9.753], [3.278, 11.297, 8.142], [9.732, 4.367, 8.977], [5.682, 13.634, 10.324], [10.293, 10.086, 13.114], [0.751, 0.143, 13.719], [2.114, 10.223, 11.446], [11.897, 2.708, 12.001], [0.666, 4.635, 13.796], [13.585, 5.75, 10.495], [13.701, 1.781, 2.654], [12.239, 12.016, 2.14], [7.233, 10.604, 7.588], [4.388, 7.665, 6.721], [8.784, 7.011, 5.959], [10.398, 8.33, 2.009], [0.891, 5.043, 3.637], [13.832, 12.042, 6.023], [1.003, 1.237, 6.566], [11.38, 4.264, 1.362], [10.375, 10.919, 5.111], [4.201, 3.574, 2.305], [6.418, 6.715, 10.042], [4.31, 7.095, 3.001], [6.896, 3.995, 5.61], [13.417, 9.514, 8.657], [7.769, 11.509, 1.797]]}}, "structure_relaxed_by_dft": {"cubic_cell_side_angstrom": 14.114, "positions_angstrom": {"Ge": [[13.785, 11.946, 0.07], [11.938, 12.15, 7.873], [3.558, 11.848, 0.984], [4.283, 3.248, 12.652], [6.717, 3.701, 1.297], [2.957, 13.873, 11.278], [12.202, 0.8, 1.51], [6.14, 0.597, 3.348], [1.674, 8.294, 0.959], [7.064, 1.644, 9.933], [4.13, 0.899, 13.26], [3.907, 3.454, 10.259], [13.73, 3.359, 7.465], [9.357, 6.124, 12.545], [7.924, 2.569, 12.036], [7.887, 5.618, 2.204], [11.287, 1.857, 8.867], [1.983, 8.509, 5.697], [11.702, 5.733, 8.836], [3.148, 4.764, 0.072], [8.46, 0.763, 13.594], [1.721, 10.546, 14.101], [10.844, 3.778, 3.776], [3.257, 2.608, 5.19], [8.69, 0.145, 6.736], [12.672, 6.881, 2.6], [1.772, 7.312, 9.088], [11.029, 0.631, 13.274], [7.124, 9.383, 3.369], [13.133, 3.536, 4.887], [5.813, 3.354, 8.567], [6.281, 13.756, 13.046]], "Si": [[5.837, 7.782, 13.841], [5.276, 10.673, 4.32], [6.532, 7.568, 1.974], [6.949, 6.265, 12.421], [13.87, 6.968, 0.376], [8.227, 12.084, 5.75], [6.998, 1.459, 5.482], [3.297, 10.915, 3.16], [3.648, 0.834, 3.317], [13.814, 9.654, 11.218], [11.484, 13.153, 11.433], [6.448, 4.069, 13.071], [3.01, 0.108, 1.094], [9.69, 3.997, 11.354], [9.3, 8.829, 4.19], [10.873, 7.812, 11.795], [1.87, 9.036, 3.308], [1.262, 10.383, 7.168], [7.753, 1.548, 1.708], [6.703, 12.461, 3.93], [9.706, 6.053, 0.797], [8.826, 5.068, 4.316], [0.599, 6.544, 5.873], [5.788, 11.677, 0.08], [3.701, 7.081, 0.496], [12.445, 11.225, 12.292], [5.013, 10.135, 6.594], [9.078, 0.592, 9.084], [13.193, 7.583, 12.24]], "Te": [[4.89, 1.188, 6.987], [10.392, 8.108, 9.372], [11.239, 0.512, 6.286], [12.22, 6.689, 6.29], [2.861, 12.891, 4.662], [9.822, 1.299, 3.244], [3.589, 6.164, 10.817], [6.128, 9.889, 12.451], [1.802, 1.959, 10.077], [9.305, 12.463, 10.315], [1.881, 5.046, 7.474], [13.471, 9.27, 3.687], [13.208, 13.813, 9.725], [3.408, 11.319, 8.174], [9.265, 4.177, 8.842], [5.704, 13.45, 10.468], [10.307, 10.012, 12.943], [0.72, 0.269, 13.897], [2.159, 10.144, 11.555], [11.861, 2.801, 11.861], [0.586, 4.495, 0.186], [0.114, 5.851, 10.68], [14.1, 1.333, 3.753], [12.084, 12.27, 1.986], [7.313, 10.51, 7.552], [4.393, 7.685, 6.605], [8.728, 7.039, 5.912], [10.337, 8.408, 1.799], [0.756, 5.246, 3.703], [13.915, 12.067, 6.028], [1.175, 1.3, 6.48], [11.335, 4.207, 1.207], [10.411, 10.936, 5.071], [4.253, 3.563, 2.192], [6.262, 6.801, 10.04], [4.276, 7.088, 3.007], [6.949, 3.979, 5.589], [13.432, 9.524, 8.674], [7.808, 11.475, 1.779]]}}, "run_times": ["melt and quench on a learned NEP in LAMMPS, and an anneal on PET-MAD-S 1.6, 6 runs (100 atoms): 779 to 1,650 s each on 4 vCPUs (AMD EPYC, Intel Xeon).", "r²SCAN+rVV10 relaxation in VASP, 6 runs (100 atoms): 281 to 2,022 s each on 16 vCPUs (AMD EPYC, Intel Xeon).", "r²SCAN response to a field in VASP, 4 runs (100 atoms): 2,027 to 2,857 s each on 16 vCPUs (AMD EPYC, Intel Xeon).", "r²SCAN+rVV10 force constants in VASP, 4 runs (100 atoms): 460 to 792 s each on 16 vCPUs (AMD EPYC, Intel Xeon).", "r²SCAN+rVV10 elastic constants in VASP, 6 runs (100 atoms): 730 to 1,220 s each on 16 vCPUs (AMD EPYC, Intel Xeon).", "HSE06 levels in VASP, 4 runs (100 atoms): 141 to 367 s each on 16 vCPUs (AMD EPYC, Intel Xeon).", "r²SCAN optical spectrum in VASP, 4 runs (100 atoms): 382 to 717 s each on 16 vCPUs (AMD EPYC, Intel Xeon)."]}